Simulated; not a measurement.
{"formula": "Rh5ZnGa6", "space_group": "Immm", "property": "electric field gradients and quadrupole couplings", "method": {"name": "r²SCAN", "program": "dft", "known_error": "In our tests on 74 crystals, 83 quadrupole couplings of various elements lay typically 10% from the measured ones, and within 25% four times in five, though small ones can be far off."}, "notes": ["The gradients are for atoms at rest. Vzz is the tensor's principal value of largest size. A coupling is the size of eQVzz/h, for the isotope's tabulated quadrupole moment Q (Stone, IAEA, INDC(NDS)-0833, 2021). A site's number counts its element's sites in the structure's order."], "caution": "Some of these results are doubtful; see the notes after them.", "structure": {"cell": {"a": 4.076, "b": 7.023, "c": 11.658}, "sites": [["Rh", "2a", 0, 0, 0], ["Rh", "4i", 0, 0, 0.3627], ["Rh", "4j", 0.5, 0, 0.18], ["Zn", "2d", 0.5, 0, 0.5], ["Ga", "4h", 0, 0.28, 0.5], ["Ga", "8l", 0, 0.2323, 0.1726]], "relaxed_in": "r²SCAN", "starting_structure": "a calculated one from the Alexandria database"}, "values": {"sites": {"Rh1": {"Vzz_1e21_V_per_m2": null}, "Rh2": {"Vzz_1e21_V_per_m2": 6.98, "asymmetry": 0.13}, "Rh3": {"Vzz_1e21_V_per_m2": 4.89, "asymmetry": 0.02}, "Zn": {"Vzz_1e21_V_per_m2": 8.63, "asymmetry": 0.67, "isotope": "67Zn", "quadrupole_coupling_size_MHz": 25.5, "highest_NQR_line_MHz": 7.12}, "Ga1": {"Vzz_1e21_V_per_m2": -4.75, "asymmetry": 0.48, "Vzz_axis": "along b", "isotope": "69Ga", "quadrupole_coupling_size_MHz": 19.6, "highest_NQR_line_MHz": 10.2}, "Ga2": {"Vzz_1e21_V_per_m2": -5.96, "asymmetry": 0.48, "Vzz_axis": "towards a neighbouring Rh", "isotope": "69Ga", "quadrupole_coupling_size_MHz": 24.6, "highest_NQR_line_MHz": 12.8}}}, "ground_state": {"method": "r²SCAN", "program": "dft", "energy_above_hull_meV_per_atom": 83, "magnetic_order": "none"}, "notes_on_the_results": {"notes": ["In 10²¹ V/m², Vzz comes out as +0.15 (asymmetry 0.60) at Rh1. That isn't given as a value, since it changes much with the k-points.", "By Löwdin's projections, Ga1's p orbital along the axis of Vzz holds 0.84 electrons, and the two across it 0.72 each on average; Ga2's p orbital along the axis of Vzz holds 0.79 electrons, and the two across it 0.72 each on average. These counts move charge from anions to cations, so they compare only between sites with like neighbours, and to about 0.03 electron. In our tests an imbalance of under 0.2 electron followed the gradient poorly.", "At Rh2, Rh3 and Zn, a coarser mesh of k-points may change the gradient by up to a quarter, or by 0.04 × 10²¹ V/m² where it is small."]}, "run_times": {"this_property": ["r²SCAN single point with electric field gradients (12 atoms, 1,152 k-points): 16 s on 16 vCPUs (AMD EPYC).", "r²SCAN single point with electric field gradients (12 atoms, 540 k-points): 28 s on 4 vCPUs (AMD EPYC).", "r²SCAN single point (12 atoms, 540 k-points): 37 s on 4 vCPUs (AMD EPYC).", "Together these used 8.6 vCPU-minutes."]}}